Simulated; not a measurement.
{"formula": "HfZrN", "space_group": "P3m1", "property": "magnetic ground state among collinear orders", "method": {"name": "r²SCAN", "program": "dft", "known_error": "On metals with no moment on V to Ni or in an f shell in our tests, it told rightly whether a magnet has a net moment or is an antiferromagnet in 4 of 7, gave moments to 7 of 18 that have no magnetic order, and made weak magnets' moments several times too large. Its competing phases and elements may have used one too. Put on one zero, their energies agreed within 0.13 meV per atom in nine of ten, but about one magnetic run in fifty ended in another state."}, "notes": ["The moments are spins alone, and a site's is that within a sphere whose radius is about 0.4 of its atom's shortest bond.", "The values with spin–orbit coupling rest on a further run, with no atom moved and the spins started along c. All the others leave it out.", "This is the lowest state found from five collinear starts."], "caution": "Some of these results are doubtful; see the notes after them.", "structure": {"cell": {"a": 3.255, "c": 5.215}, "sites": [["Hf", "1a", 0, 0, 0], ["Zr", "1b", "1/3", "2/3", 0.4882], ["N", "1c", "2/3", "1/3", 0.2364]], "relaxed_in": "r²SCAN", "starting_structure": "a calculated one from the Alexandria database"}, "values": {"magnetic_order": "ferromagnetic", "kind_of_order_is_decided_in_this_method": false, "net_moment_μB_per_formula_unit": 0.21, "magnetisation_T": 0.051, "site_moments_μB": {"Zr": 0.04}, "spin_polarisation_at_fermi_level_percent": -14, "with_spin_orbit": {"net_spin_moment_μB_per_formula_unit": 0.21}, "without_it_on_the_same_k_points": {"net_spin_moment_μB_per_formula_unit": 0.24}}, "ground_state": {"method": "r²SCAN", "program": "dft", "energy_above_hull_meV_per_atom": 20}, "notes_on_the_results": {"notes": ["Its moments are too faint for the states to be ranked, so the kind of order isn't decided.", "The polarisation is averaged over about 0.1 eV, and is negative since it favours the minority spin.", "The pairs that N bridges at over 140° are Hf–N–Zr at 4.54 Å (178°). DFT often gives a metal weak moments that the real one lacks, so this one's may not be real."]}}